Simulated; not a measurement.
{"formula": "CaEuH2I2", "space_group": "P4mm", "property": "relaxed structure and formation energy", "method": {"name": "r²SCAN+rVV10", "program": "our DFT code", "known_error": "On layered crystals in our tests, it missed measured formation enthalpies by 0.08 eV per atom and volumes by 1.9% on average. Its competing phases and elements may have used any of our builds. Put on one zero, their energies agreed within 0.13 meV per atom in nine of ten, but about one magnetic run in fifty ended in another state."}, "notes": ["A learned potential took the relaxation's first steps, and DFT finished it. No distortion of lower symmetry was looked for, except any that an order of spins or orbitals brings, so the crystal may be unstable against one.", "The values with spin–orbit coupling rest on a further run, with no atom moved and the spins started along c. All the others leave it out. In our tests on six compounds, our DFT code and VASP differed by 0.01 eV per atom on average in the coupling's effect on the formation energy.", "The hull is built from a list of measured and predicted phases of these elements, in the same method. Most of those were relaxed by a learned potential and then loosely by DFT, which in a few left the potential's cell as it was.", "The formation energy leaves out zero-point energy, which matters with so much hydrogen.", "A label such as I1 counts that element's sites, in the structure's order.", "Our list of phases has no other structure of this formula, so none was compared.", "r²SCAN can make the volume of a compound of divalent Eu 5% too small.", "With spin–orbit coupling a gap in r²SCAN+rVV10 is usually too narrow, so it needn't be nearer the real one than the gap without.", "r²SCAN+rVV10 can choose the wrong magnetic order, or give one to a crystal that really has none."], "caution": "Some of these results are doubtful; see the notes after them.", "structure": {"cell": {"a": 4.092, "c": 8.664}, "sites": [["Ca", "1a", 0, 0, 0], ["Eu", "1b", 0.5, 0.5, 0.2859], ["H", "2c", 0.5, 0, 0.1382], ["I", "1a", 0, 0, 0.469], ["I", "1b", 0.5, 0.5, 0.8254]], "relaxed_in": "r²SCAN+rVV10", "before_relaxation": {"source": "a calculated one from the Open Quantum Materials Database", "space_group": "P4mm", "cell": {"a": 4.089, "c": 8.756}, "sites": [["Ca", "1a", 0, 0, 0], ["Eu", "1b", 0.5, 0.5, 0.2802], ["H", "2c", 0.5, 0, 0.1337], ["I", "1a", 0, 0, 0.4555], ["I", "1b", 0.5, 0.5, 0.8241]]}}, "values": {"formation_energy_eV_per_atom": -1.322, "energy_above_hull_meV_per_atom": 4, "cohesive_energy_eV_per_atom": 3.35, "band_gap_eV": 0.94, "gap_is_direct": false, "least_direct_gap_eV": 1.04, "density_g_per_cm3": 5.13, "volume_Å3_per_atom": 24.18, "magnetic_order": "ferromagnetic", "kind_of_order_is_decided_in_this_method": false, "net_moment_μB_per_formula_unit": 7.0, "formation_energy_with_spin_orbit_eV_per_atom": -1.311, "band_gap_with_spin_orbit_eV": 0.71, "dimensions_of_bonding": 2, "is_polar": true, "nearest_neighbours_Å": {"Ca–H": 2.37, "Eu–H": 2.41, "Ca–I": 3.26, "Eu–I": 3.3}, "neighbours": {"Ca": "4 H at 2.37 Å and 4 I at 3.26 Å [CaH₄I₄ square antiprism]", "Eu": "4 H at 2.41 Å and 4 I at 3.30 Å [EuH₄I₄ square antiprism; 1 more I at 3.99 Å]", "H": "2 Ca at 2.37 Å and 2 Eu at 2.41 Å", "I1": "4 Eu at 3.30 Å", "I2": "4 Ca at 3.26 Å"}, "shortest_distances_of_other_pairs_Å": {"Ca–Eu": 3.81}, "lowest_mixture_of_other_formulas": [{"formula": "CaHI", "space_group": "P4/nmm", "share_of_atoms": 0.5, "formation_energy_eV_per_atom": -1.306, "structure_is_from": "the Materials Project"}, {"formula": "EuHI", "space_group": "P4/nmm", "share_of_atoms": 0.5, "formation_energy_eV_per_atom": -1.347, "structure_is_by_analogy": true}], "energy_above_that_mixture_meV_per_atom": 4}, "notes_on_the_results": {"notes": ["Through its 4 H and 4 I, Ca shares faces with 4 Ca, edges with 4 Eu, and corners with 4 Ca. Through its 4 H and 4 I, Eu shares faces with 4 Eu, edges with 4 Ca, and corners with 4 Eu.", "The strongest bonds, judged by their lengths, form layers, and the shortest contact between those is I–I at 4.23 Å.", "The formation energy is relative to fcc Ca, distorted bcc Eu (antiferromagnetic in r²SCAN+rVV10), H₂ molecules and solid I₂.", "The magnetic order is undecided, since the lowest states are too close to rank with confidence.", "The band gap runs from the top of the valence bands at a point near k = (0.28, 0, 0.49) in the majority spin to the bottom of the conduction bands at M in the other. The least direct gap within one spin lies at M. r²SCAN puts europium's filled 4f states too high, so the real gap may be much wider than r²SCAN's. Here k is in the reciprocal axes of the conventional cell."]}, "run_times": {"relaxation_and_ground_state": ["The learned potential PET-OMat, first guess at the structure, which DFT may not use (6 atoms): 8 s on 4 vCPUs (AMD EPYC).", "Our DFT code, r²SCAN+rVV10 single point, 9 runs (spin-polarised): from 17 s (6 atoms, 150 k-points, light settings) to 44 s (6 atoms, 512 k-points) on 4 vCPUs (Intel Xeon), summing to 4.2 min.", "Our DFT code, r²SCAN+rVV10 relaxation, 2 runs (6 atoms, spin-polarised): 29 s (128 k-points, 2 steps) and 32 s (64 k-points, 7 steps) on 4 vCPUs (Intel Xeon).", "Our DFT code, r²SCAN+rVV10 relaxation, 3 runs (spin-polarised, 2 steps): from 10 s (6 atoms, 294 k-points) to 22 s (12 atoms, 196 k-points) on 16 vCPUs (Intel Xeon), summing to 44 s.", "Our DFT code, r²SCAN+rVV10 single point with band energies (6 atoms, 392 k-points, bands at 65 k-points, spin-polarised): 17 s on 16 vCPUs (Intel Xeon).", "Our DFT code, r²SCAN+rVV10 single point with band energies, 2 runs (6 atoms, spin-polarised): 23 s (75 k-points, bands at 16 k-points) and 50 s (392 k-points, bands at 13 k-points) on 4 vCPUs (Intel Xeon).", "Our DFT code, r²SCAN+rVV10+SOC single point with band energies (6 atoms, 75 k-points, bands at 16 k-points): 42 s on 4 vCPUs (Intel Xeon).", "Our DFT code, r²SCAN+rVV10+SOC single point with band energies (6 atoms, 75 k-points, with a search for the band edges over many further k-points): 12 s on 16 vCPUs (Intel Xeon).", "Together these used 49 vCPU-minutes."]}}